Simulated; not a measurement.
{"material": "amorphous Ta₀.₈Si₀.₂O₂.₀₆N₀.₂₃ on Si₃Ge", "family": "amorphous insulators on silicon, germanium and other cubic channels", "design": {"channel": "Si3Ge", "host": "Ta", "guest": "Si", "share": 0.2, "nitrogen": 0.1}, "what": "one periodic stack of amorphous Ta₀.₈Si₀.₂O₂.₀₆N₀.₂₃ and Si₃Ge(001), with two interfaces", "formula": "Ta28Ge24N10O85Si71", "method": "A stack is periodic, with two abrupt interfaces on Si₃Ge(001), and has no native oxide, interlayer, hydrogen or fixed charge. The insulator has just enough extra anions to take the electrons of the faces' cut bonds. The channel is an unstrained, ordered cell of eight atoms, and not a random alloy. The insulator was melted and quenched between the faces by the learned potential PET-MAD, with every mass set to 25 u, under restraints that keep the channel whole, its back bonds free of anions, the anions apart and the film unpolarised. Then r²SCAN relaxed it for up to about eight steps at one k-point, with the channel's inner planes held, and lined up the two sides by the potentials at their atoms. The insulator's edges are medians over 6 cells of the glass alone, which PET-MAD quenched and r²SCAN relaxed. They are from PBE0 with 1/ε∞ of exact exchange, in one snapshot of PET-MAD's zero-point and 300 K vibrations. The channel's edges are HSE06's at r²SCAN's lattice, with the valence edge raised as spin–orbit coupling raises r²SCAN's. The code is our DFT code, but for the channel's lattice and spin–orbit shift and the glass's ε∞, which are VASP's.", "check_against_measurements": {"summary": "This method failed its check, against internal photoemission from one group on 12 channels and photoemission from seven groups on silicon. Between channels, a change in the insulator's conduction edge over the channel's valence edge was 0.68 eV off (root mean square), where 0.5 was allowed and predicting no change gives 0.70. A change of insulator was 0.69 eV off for electrons, against 0.64, and 0.87 for holes, against 0.92. Without silica, both were about twice as far off as predicting no change. Against internal photoemission, the conduction edges of insulators other than silica lay 0.5 eV too low on silicon, on average, and 0.5 eV too high on germanium. Barriers for holes were 0.7 eV too high on average, and Al₂O₃'s and HfO₂'s on silicon 0.9 to 2.3 eV too high. Nine of the alloy channels weren't compared, SiGe among them. The channel's gap, which the barrier for electrons subtracts, is unchecked, as are the density, the permittivity and the bonds.", "properties": {}}, "caveats": ["The potential feels no long-range field, and it sets where the ions near the interface end up, and so the interface's dipole. Melting eight pairs again in r²SCAN moved their mean barriers by up to 0.7 eV, and the standard errors leave that out.", "A stack has a gap if r²SCAN gives it over 0.3 eV at its one k-point. The others are averaged in, and the mean is unsound if they are the majority.", "By our own rule, a cell is partly crystallised if its cations' strongest Bragg peak is over half a perfect crystal's. Glassy ones have 0.15 to 0.4 of it, and some lie between.", "The hybrid's gaps of these glasses can miss those of real films by about 2 eV either way. Silica's is 9.9 eV against a measured 8.9 (Afanas'ev and Stesmans, 2000)."], "against_photoemission": "This very pair wasn't compared. In the check's Ta₂O₅ on Si, the barrier for holes is 0.53 eV above one group's measured value. Nitrogen moves the valence edge, and this design may miss by another amount.", "this_stack": {"electron_barrier_ev": 0.864, "hole_barrier_ev": 3.413, "r2scan_gap_at_one_k_point_ev": 0.975}, "mean_of_all_stacks": {"electron_barrier_ev": 0.597, "hole_barrier_ev": 3.68, "percent_with_a_gap": 70.0}, "partly_crystallised": false, "strongest_bragg_peak_of_the_cations": 0.288, "mean_atom_of_the_channel_faces": {"bonds_to_insulator_anions": 2.0, "bonds_to_insulator_cations": 0.0, "bonds_along_the_face": 0.0, "share_with_under_four_bonds": 0.0}, "largest_force_left_ev_angstrom": 0.089, "quench_ps": 13.8, "structure_from_learned_potential": {"lattice_angstrom": [[10.99, 0.0, 0.0], [0.0, 10.99, 0.0], [0.0, 0.0, 32.358]], "sites_fractional": [["Si", 0.0163, 0.025, 0.4217], ["Si", 0.2196, 0.2237, 0.4218], ["Si", 0.9654, 0.4863, 0.434], ["Si", 0.2703, 0.7747, 0.4277], ["Si", 0.4719, 0.981, 0.4244], ["Si", 0.775, 0.2667, 0.4247], ["Si", 0.5172, 0.5271, 0.4276], ["Si", 0.7191, 0.7302, 0.4246], ["Ge", 0.1137, 0.382, 0.3871], ["Si", 0.3712, 0.1251, 0.382], ["Ge", 0.121, 0.8702, 0.3843], ["Si", 0.375, 0.6304, 0.385], ["Ge", 0.6202, 0.373, 0.3862], ["Si", 0.8772, 0.1315, 0.3802], ["Ge", 0.6152, 0.8728, 0.3825], ["Si", 0.8711, 0.6262, 0.386], ["Si", 0.0017, 0.2546, 0.3392], ["Ge", 0.2478, 0.9972, 0.3394], ["Si", 0.9959, 0.746, 0.3415], ["Ge", 0.2491, 0.501, 0.3424], ["Si", 0.4983, 0.2498, 0.341], ["Ge", 0.7489, 0.9997, 0.3405], ["Si", 0.4955, 0.7476, 0.3391], ["Ge", 0.749, 0.4991, 0.3411], ["Si", 0.1236, 0.1264, 0.2972], ["Si", 0.3764, 0.3736, 0.2972], ["Si", 0.1236, 0.6264, 0.2972], ["Si", 0.3764, 0.8736, 0.2972], ["Si", 0.6236, 0.1264, 0.2972], ["Si", 0.8764, 0.3736, 0.2972], ["Si", 0.6236, 0.6264, 0.2972], ["Si", 0.8764, 0.8736, 0.2972], ["Si", 0.9986, 0.0014, 0.2557], ["Si", 0.2514, 0.2486, 0.2557], ["Si", 0.9986, 0.5014, 0.2557], ["Si", 0.2514, 0.7486, 0.2557], ["Si", 0.4986, 0.0014, 0.2557], ["Si", 0.7514, 0.2486, 0.2557], ["Si", 0.4986, 0.5014, 0.2557], ["Si", 0.7514, 0.7486, 0.2557], ["Ge", 0.1236, 0.3736, 0.2132], ["Si", 0.3764, 0.1264, 0.2132], ["Ge", 0.1236, 0.8736, 0.2132], ["Si", 0.3764, 0.6264, 0.2132], ["Ge", 0.6236, 0.3736, 0.2132], ["Si", 0.8764, 0.1264, 0.2132], ["Ge", 0.6236, 0.8736, 0.2132], ["Si", 0.8764, 0.6264, 0.2132], ["Si", 0.9986, 0.2486, 0.1698], ["Ge", 0.2514, 0.0014, 0.1698], ["Si", 0.9986, 0.7486, 0.1698], ["Ge", 0.2514, 0.5014, 0.1698], ["Si", 0.4986, 0.2486, 0.1698], ["Ge", 0.7514, 0.0014, 0.1698], ["Si", 0.4986, 0.7486, 0.1698], ["Ge", 0.7514, 0.5014, 0.1698], ["Si", 0.1236, 0.1264, 0.1274], ["Si", 0.3764, 0.3736, 0.1274], ["Si", 0.1236, 0.6264, 0.1274], ["Si", 0.3764, 0.8736, 0.1274], ["Si", 0.6236, 0.1264, 0.1274], ["Si", 0.8764, 0.3736, 0.1274], ["Si", 0.6236, 0.6264, 0.1274], ["Si", 0.8764, 0.8736, 0.1274], ["Si", 0.9917, 0.0069, 0.087], ["Si", 0.2532, 0.2474, 0.0826], ["Si", 0.0021, 0.4972, 0.0849], ["Si", 0.2491, 0.7541, 0.0864], ["Si", 0.494, 0.0018, 0.0857], ["Si", 0.7493, 0.2541, 0.0876], ["Si", 0.4959, 0.5019, 0.0851], ["Si", 0.7524, 0.7516, 0.0878], ["Ge", 0.1218, 0.369, 0.039], ["Si", 0.378, 0.1197, 0.0385], ["Ge", 0.1108, 0.8747, 0.0468], ["Si", 0.38, 0.6394, 0.0441], ["Ge", 0.6155, 0.3622, 0.0441], ["Si", 0.8772, 0.1413, 0.0455], ["Ge", 0.6267, 0.8776, 0.0473], ["Si", 0.8778, 0.6309, 0.0465], ["Si", 0.0047, 0.2343, 0.9944], ["Ge", 0.2087, 0.0156, 0.0001], ["Si", 0.0182, 0.7286, 0.0029], ["Ge", 0.2429, 0.5224, 0.0024], ["Si", 0.5329, 0.2111, 0.9969], ["Ge", 0.7346, 0.0275, 0.0063], ["Si", 0.5282, 0.7413, 0.0028], ["Ge", 0.7295, 0.5203, 0.009], ["O", 0.4621, 0.784, 0.7369], ["O", 0.8566, 0.3244, 0.6525], ["O", 0.0943, 0.3127, 0.7082], ["O", 0.0619, 0.8394, 0.616], ["O", 0.9506, 0.7772, 0.7533], ["O", 0.6295, 0.0363, 0.6357], ["Si", 0.5722, 0.7184, 0.7098], ["O", 0.3829, 0.403, 0.6318], ["N", 0.7155, 0.6742, 0.7308], ["O", 0.7459, 0.7408, 0.9228], ["Ta", 0.6442, 0.999, 0.6929], ["N", 0.3, 0.3754, 0.5509], ["O", 0.9314, 0.4157, 0.5576], ["O", 0.6229, 0.6252, 0.4409], ["O", 0.5096, 0.819, 0.9612], ["O", 0.822, 0.2469, 0.8763], ["O", 0.2229, 0.7336, 0.4737], ["O", 0.9811, 0.8427, 0.8865], ["O", 0.3548, 0.6615, 0.8488], ["Ta", 0.2739, 0.2762, 0.5983], ["O", 0.8681, 0.3759, 0.4375], ["O", 0.3134, 0.1864, 0.8481], ["O", 0.122, 0.1201, 0.4369], ["O", 0.0802, 0.0556, 0.6477], ["Ta", 0.3531, 0.9213, 0.7466], ["O", 0.2336, 0.4269, 0.8727], ["N", 0.4138, 0.9714, 0.8019], ["Ta", 0.8361, 0.3947, 0.9154], ["O", 0.4575, 0.2945, 0.9635], ["Ta", 0.086, 0.7193, 0.7865], ["O", 0.0704, 0.1806, 0.8468], ["Si", 0.3678, 0.2532, 0.7585], ["O", 0.873, 0.7734, 0.6756], ["O", 0.1051, 0.1318, 0.9821], ["Ta", 0.9116, 0.1335, 0.8405], ["O", 0.6156, 0.8296, 0.6798], ["O", 0.9342, 0.7405, 0.5166], ["O", 0.2177, 0.6765, 0.9156], ["O", 0.6941, 0.4942, 0.7832], ["O", 0.2116, 0.925, 0.9543], ["Ta", 0.9712, 0.5859, 0.5398], ["O", 0.8565, 0.0391, 0.8901], ["O", 0.6155, 0.6256, 0.9946], ["O", 0.2456, 0.9584, 0.7016], ["O", 0.703, 0.4125, 0.7092], ["O", 0.9554, 0.9756, 0.4646], ["Ta", 0.3811, 0.3507, 0.5016], ["O", 0.9569, 0.1592, 0.5889], ["Ta", 0.8483, 0.8753, 0.9225], ["Ta", 0.6348, 0.1191, 0.5028], ["Ta", 0.5871, 0.1784, 0.6072], ["N", 0.7479, 0.1547, 0.7078], ["O", 0.4898, 0.6393, 0.9131], ["Si", 0.8314, 0.7815, 0.7236], ["O", 0.7784, 0.9256, 0.7305], ["O", 0.4652, 0.8893, 0.8754], ["Ta", 0.1913, 0.3127, 0.8347], ["N", 0.8923, 0.6201, 0.8224], ["Ta", 0.1699, 0.1179, 0.6919], ["O", 0.8459, 0.9595, 0.9732], ["Ta", 0.8682, 0.0901, 0.7509], ["Ta", 0.9579, 0.3162, 0.6037], ["Ta", 0.9721, 0.7053, 0.6332], ["Ta", 0.6892, 0.1235, 0.9022], ["O", 0.7941, 0.4898, 0.9598], ["O", 0.6436, 0.0976, 0.8456], ["O", 0.5029, 0.021, 0.7193], ["Si", 0.7588, 0.5195, 0.7386], ["O", 0.9327, 0.2888, 0.9543], ["O", 0.7686, 0.8042, 0.464], ["O", 0.1908, 0.1367, 0.5782], ["Ta", 0.8634, 0.8946, 0.5043], ["Ta", 0.0713, 0.4768, 0.7108], ["Ta", 0.4013, 0.4609, 0.6836], ["O", 0.0187, 0.09, 0.7297], ["Ta", 0.2311, 0.7531, 0.5327], ["O", 0.0408, 0.5675, 0.6617], ["N", 0.7354, 0.1959, 0.4683], ["O", 0.7325, 0.485, 0.8761], ["O", 0.0498, 0.4122, 0.8204], ["O", 0.1913, 0.9078, 0.5536], ["O", 0.6244, 0.2904, 0.6492], ["O", 0.5262, 0.0316, 0.4674], ["O", 0.1166, 0.3485, 0.6176], ["N", 0.231, 0.8184, 0.7793], ["O", 0.1105, 0.6415, 0.8391], ["O", 0.6621, 0.3042, 0.9215], ["Si", 0.7395, 0.2936, 0.6822], ["O", 0.3074, 0.4958, 0.9536], ["O", 0.9899, 0.5282, 0.4814], ["O", 0.2755, 0.342, 0.7846], ["O", 0.1309, 0.6234, 0.5558], ["O", 0.5097, 0.5977, 0.6893], ["O", 0.4804, 0.2153, 0.7895], ["O", 0.2722, 0.2768, 0.4656], ["O", 0.951, 0.9611, 0.5512], ["O", 0.7198, 0.9746, 0.5215], ["O", 0.251, 0.5107, 0.6979], ["O", 0.8647, 0.2196, 0.7897], ["O", 0.3768, 0.7229, 0.5496], ["O", 0.9681, 0.4825, 0.891], ["Ta", 0.0768, 0.0037, 0.588], ["O", 0.2743, 0.2031, 0.6592], ["Ta", 0.3441, 0.5542, 0.8991], ["N", 0.6399, 0.1227, 0.9726], ["O", 0.5001, 0.2392, 0.5116], ["O", 0.8929, 0.9996, 0.8031], ["O", 0.6384, 0.7257, 0.8494], ["O", 0.2911, 0.1343, 0.7447], ["Ta", 0.464, 0.1092, 0.8346], ["Si", 0.0034, 0.535, 0.8445], ["Si", 0.5115, 0.3067, 0.917], ["O", 0.5026, 0.1672, 0.8968], ["O", 0.9867, 0.7843, 0.9574], ["O", 0.452, 0.482, 0.4711], ["O", 0.12, 0.5831, 0.7566], ["O", 0.4289, 0.334, 0.7217], ["N", 0.8875, 0.6394, 0.59], ["N", 0.212, 0.896, 0.8665], ["Ta", 0.7288, 0.5886, 0.8318], ["O", 0.679, 0.1879, 0.5608], ["O", 0.4281, 0.1766, 0.5943], ["O", 0.6713, 0.9492, 0.913], ["O", 0.1195, 0.6259, 0.9946], ["Ta", 0.5757, 0.7861, 0.9045], ["Ta", 0.1401, 0.8247, 0.9134], ["Ta", 0.3356, 0.8299, 0.8365], ["O", 0.3688, 0.8816, 0.4382], ["O", 0.4587, 0.4135, 0.8903], ["O", 0.9053, 0.5031, 0.7317]]}, "structure_after_r2scan": {"lattice_angstrom": [[10.99, 0.0, 0.0], [0.0, 10.99, 0.0], [0.0, 0.0, 32.358]], "sites_fractional": [["Si", 0.0187, 0.0229, 0.4219], ["Si", 0.2223, 0.2216, 0.4202], ["Si", 0.9686, 0.4825, 0.4311], ["Si", 0.272, 0.7768, 0.4245], ["Si", 0.4749, 0.9805, 0.4224], ["Si", 0.7763, 0.2659, 0.4231], ["Si", 0.5186, 0.5296, 0.4264], ["Si", 0.7225, 0.7293, 0.4215], ["Ge", 0.1164, 0.3796, 0.3862], ["Si", 0.3736, 0.1252, 0.3813], ["Ge", 0.12, 0.8707, 0.3832], ["Si", 0.3763, 0.6305, 0.384], ["Ge", 0.6185, 0.3717, 0.3866], ["Si", 0.879, 0.1291, 0.3805], ["Ge", 0.6175, 0.8733, 0.3811], ["Si", 0.8747, 0.6246, 0.385], ["Si", 0.0015, 0.2528, 0.3388], ["Ge", 0.2485, 0.9977, 0.3388], ["Si", 0.9963, 0.7459, 0.3403], ["Ge", 0.25, 0.5012, 0.3415], ["Si", 0.4988, 0.2501, 0.3402], ["Ge", 0.7507, 0.0008, 0.3396], ["Si", 0.4963, 0.7481, 0.3382], ["Ge", 0.749, 0.4982, 0.3409], ["Si", 0.1236, 0.1264, 0.2972], ["Si", 0.3764, 0.3736, 0.2972], ["Si", 0.1236, 0.6264, 0.2972], ["Si", 0.3764, 0.8736, 0.2972], ["Si", 0.6236, 0.1264, 0.2972], ["Si", 0.8764, 0.3736, 0.2972], ["Si", 0.6236, 0.6264, 0.2972], ["Si", 0.8764, 0.8736, 0.2972], ["Si", 0.9986, 0.0014, 0.2557], ["Si", 0.2514, 0.2486, 0.2557], ["Si", 0.9986, 0.5014, 0.2557], ["Si", 0.2514, 0.7486, 0.2557], ["Si", 0.4986, 0.0014, 0.2557], ["Si", 0.7514, 0.2486, 0.2557], ["Si", 0.4986, 0.5014, 0.2557], ["Si", 0.7514, 0.7486, 0.2557], ["Ge", 0.1236, 0.3736, 0.2132], ["Si", 0.3764, 0.1264, 0.2132], ["Ge", 0.1236, 0.8736, 0.2132], ["Si", 0.3764, 0.6264, 0.2132], ["Ge", 0.6236, 0.3736, 0.2132], ["Si", 0.8764, 0.1264, 0.2132], ["Ge", 0.6236, 0.8736, 0.2132], ["Si", 0.8764, 0.6264, 0.2132], ["Si", 0.9986, 0.2486, 0.1698], ["Ge", 0.2514, 0.0014, 0.1698], ["Si", 0.9986, 0.7486, 0.1698], ["Ge", 0.2514, 0.5014, 0.1698], ["Si", 0.4986, 0.2486, 0.1698], ["Ge", 0.7514, 0.0014, 0.1698], ["Si", 0.4986, 0.7486, 0.1698], ["Ge", 0.7514, 0.5014, 0.1698], ["Si", 0.1236, 0.1264, 0.1274], ["Si", 0.3764, 0.3736, 0.1274], ["Si", 0.1236, 0.6264, 0.1274], ["Si", 0.3764, 0.8736, 0.1274], ["Si", 0.6236, 0.1264, 0.1274], ["Si", 0.8764, 0.3736, 0.1274], ["Si", 0.6236, 0.6264, 0.1274], ["Si", 0.8764, 0.8736, 0.1274], ["Si", 0.9952, 0.0031, 0.0868], ["Si", 0.2544, 0.2456, 0.0823], ["Si", 0.0034, 0.4957, 0.0846], ["Si", 0.2522, 0.7512, 0.0859], ["Si", 0.4965, 0.9986, 0.0853], ["Si", 0.7518, 0.2523, 0.0871], ["Si", 0.4985, 0.4996, 0.0845], ["Si", 0.7533, 0.7506, 0.0873], ["Ge", 0.1236, 0.367, 0.0379], ["Si", 0.3814, 0.1172, 0.0376], ["Ge", 0.1145, 0.8714, 0.0456], ["Si", 0.3831, 0.6365, 0.0426], ["Ge", 0.6196, 0.3606, 0.0425], ["Si", 0.8788, 0.1357, 0.0452], ["Ge", 0.6269, 0.8734, 0.0452], ["Si", 0.8796, 0.6292, 0.0457], ["Si", 0.0085, 0.2265, 0.995], ["Ge", 0.2137, 0.0115, 0.9993], ["Si", 0.0228, 0.7232, 0.0026], ["Ge", 0.2465, 0.5195, 0.0017], ["Si", 0.5372, 0.2078, 0.9961], ["Ge", 0.7387, 0.0223, 0.0057], ["Si", 0.5312, 0.7357, 0.0003], ["Ge", 0.733, 0.5189, 0.0077], ["O", 0.4642, 0.7627, 0.7348], ["O", 0.8578, 0.3031, 0.6499], ["O", 0.0996, 0.2911, 0.7077], ["O", 0.0772, 0.8259, 0.617], ["O", 0.9527, 0.7574, 0.7513], ["O", 0.6287, 0.0169, 0.6332], ["Si", 0.5753, 0.6969, 0.7087], ["O", 0.387, 0.3854, 0.6315], ["N", 0.7199, 0.6539, 0.7288], ["O", 0.7489, 0.7328, 0.9195], ["Ta", 0.6454, 0.9763, 0.69], ["N", 0.3065, 0.3618, 0.5499], ["O", 0.932, 0.4025, 0.5542], ["O", 0.6264, 0.6259, 0.4389], ["O", 0.5138, 0.8121, 0.9577], ["O", 0.8269, 0.2352, 0.8758], ["O", 0.2199, 0.7361, 0.47], ["O", 0.9871, 0.8324, 0.8853], ["O", 0.3629, 0.6484, 0.846], ["Ta", 0.2784, 0.2642, 0.5973], ["O", 0.8655, 0.3777, 0.4362], ["O", 0.3204, 0.1641, 0.8488], ["O", 0.1249, 0.1191, 0.4358], ["O", 0.0827, 0.0452, 0.6463], ["Ta", 0.3528, 0.9005, 0.7441], ["O", 0.2431, 0.4115, 0.8716], ["N", 0.4126, 0.9516, 0.7983], ["Ta", 0.8425, 0.3837, 0.9158], ["O", 0.4631, 0.2903, 0.9619], ["Ta", 0.0829, 0.6985, 0.7869], ["O", 0.0751, 0.1615, 0.8445], ["Si", 0.3783, 0.2272, 0.7595], ["O", 0.8774, 0.7575, 0.674], ["O", 0.1091, 0.1263, 0.9806], ["Ta", 0.9146, 0.1203, 0.8393], ["O", 0.6188, 0.8066, 0.6778], ["O", 0.9132, 0.7207, 0.5172], ["O", 0.2246, 0.6709, 0.9134], ["O", 0.7045, 0.4793, 0.7834], ["O", 0.2184, 0.9214, 0.9527], ["Ta", 0.9764, 0.5728, 0.5377], ["O", 0.8612, 0.0279, 0.8895], ["O", 0.6192, 0.6212, 0.9904], ["O", 0.2448, 0.9419, 0.6999], ["O", 0.7099, 0.3921, 0.7091], ["O", 0.9661, 0.9674, 0.4655], ["Ta", 0.388, 0.3488, 0.4995], ["O", 0.9656, 0.1461, 0.584], ["Ta", 0.8543, 0.8663, 0.9219], ["Ta", 0.6407, 0.1152, 0.5014], ["Ta", 0.59, 0.1632, 0.6064], ["N", 0.75, 0.1333, 0.7055], ["O", 0.4945, 0.6336, 0.9103], ["Si", 0.8335, 0.7635, 0.7219], ["O", 0.779, 0.9061, 0.7289], ["O", 0.4743, 0.8903, 0.8703], ["Ta", 0.2015, 0.2922, 0.8352], ["N", 0.9074, 0.6061, 0.8197], ["Ta", 0.1719, 0.1044, 0.6916], ["O", 0.8486, 0.9515, 0.9721], ["Ta", 0.8682, 0.0706, 0.75], ["Ta", 0.958, 0.3013, 0.6003], ["Ta", 0.9887, 0.6915, 0.6352], ["Ta", 0.6943, 0.1157, 0.9027], ["O", 0.8002, 0.4846, 0.9585], ["O", 0.6482, 0.0829, 0.846], ["O", 0.5033, 0.9984, 0.7157], ["Si", 0.7653, 0.5003, 0.7381], ["O", 0.936, 0.2786, 0.954], ["O", 0.7752, 0.8068, 0.4597], ["O", 0.1979, 0.1228, 0.5773], ["Ta", 0.8662, 0.8845, 0.5033], ["Ta", 0.0795, 0.457, 0.7114], ["Ta", 0.4112, 0.4337, 0.6845], ["O", 0.0178, 0.0705, 0.7282], ["Ta", 0.2397, 0.7453, 0.5287], ["O", 0.0587, 0.5528, 0.6636], ["N", 0.7411, 0.1903, 0.4666], ["O", 0.7445, 0.476, 0.8739], ["O", 0.0583, 0.3916, 0.8193], ["O", 0.2023, 0.8963, 0.5534], ["O", 0.6244, 0.2751, 0.6488], ["O", 0.5332, 0.0281, 0.4656], ["O", 0.1169, 0.3338, 0.614], ["N", 0.2306, 0.7988, 0.778], ["O", 0.1218, 0.6186, 0.8382], ["O", 0.6689, 0.3003, 0.9204], ["Si", 0.7425, 0.2738, 0.681], ["O", 0.3107, 0.4911, 0.952], ["O", 0.0011, 0.5225, 0.4784], ["O", 0.2867, 0.3189, 0.7852], ["O", 0.1387, 0.6137, 0.5491], ["O", 0.5156, 0.5735, 0.6892], ["O", 0.4869, 0.1831, 0.7906], ["O", 0.2793, 0.2764, 0.4633], ["O", 0.9601, 0.9385, 0.5512], ["O", 0.7272, 0.9688, 0.5202], ["O", 0.2615, 0.4803, 0.7004], ["O", 0.8671, 0.2027, 0.7879], ["O", 0.3881, 0.7104, 0.5412], ["O", 0.9768, 0.466, 0.8901], ["Ta", 0.0856, 0.9887, 0.5872], ["O", 0.2767, 0.1875, 0.6584], ["Ta", 0.3498, 0.5447, 0.8977], ["N", 0.6455, 0.1192, 0.9709], ["O", 0.5101, 0.2395, 0.5083], ["O", 0.8941, 0.9837, 0.8027], ["O", 0.6469, 0.7162, 0.8464], ["O", 0.2954, 0.1147, 0.7433], ["Ta", 0.4685, 0.078, 0.837], ["Si", 0.0138, 0.5143, 0.8437], ["Si", 0.5186, 0.301, 0.9159], ["O", 0.511, 0.1609, 0.8965], ["O", 0.9909, 0.7783, 0.9566], ["O", 0.4537, 0.4851, 0.47], ["O", 0.1246, 0.5658, 0.7562], ["O", 0.4409, 0.3061, 0.7223], ["N", 0.9106, 0.6201, 0.5921], ["N", 0.216, 0.8859, 0.8648], ["Ta", 0.7407, 0.5798, 0.8306], ["O", 0.6838, 0.1784, 0.5606], ["O", 0.4325, 0.1638, 0.5919], ["O", 0.6763, 0.9407, 0.9122], ["O", 0.1239, 0.6227, 0.9913], ["Ta", 0.5809, 0.7808, 0.9018], ["Ta", 0.1456, 0.818, 0.9131], ["Ta", 0.3336, 0.8144, 0.8334], ["O", 0.3703, 0.8829, 0.4361], ["O", 0.4672, 0.4074, 0.8886], ["O", 0.9116, 0.4836, 0.7304]]}, "definitions": "The barrier for holes is the channel's valence edge less the insulator's, and that for electrons is the insulator's conduction edge less the channel's. By our own rule, the glass's valence edge passes over one filled level for every 20 anions, which in oxides usually puts it 0.2 to 0.7 eV under the highest, and with nitrogen can put it further. Its conduction edge passes over up to as many empty levels that are spread over fewer than ten atoms.", "run_times": ["r²SCAN and HSE06 on the channel's crystal in our DFT code (8 atoms): 120 s on 16 vCPUs (Intel Xeon).", "melt, quench and vibrations of the glass with PET-MAD, 6 runs (102 atoms): 837 to 2,651 s each on 4 vCPUs (AMD EPYC, Intel Xeon).", "r²SCAN relaxation of the glass in our DFT code, 6 runs (102 atoms): 192 to 663 s each on 16 vCPUs (AMD EPYC, Intel Xeon).", "levels of the glass in our DFT code, once with HSE06 and twice with dielectric-dependent PBE0, 6 runs (102 atoms): 224 to 734 s each on 16 vCPUs (AMD EPYC, Intel Xeon).", "melt and quench of the insulator on the channel with PET-MAD, 10 runs (218 atoms): 1,091 to 1,811 s each on 16 vCPUs (AMD EPYC).", "r²SCAN relaxation of the stack in our DFT code, 10 runs (218 atoms): 218 to 512 s each on 16 vCPUs (AMD EPYC, Intel Xeon)."]}